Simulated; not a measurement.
{"series": "Al0.75Sc0.25N with 3 X on cation sites and 1 cation vacancy, in a cell of 48 formula units, as a film at -2% strain", "what_changes": "the element X", "about": "These values are gathered from the members' own records, and the series may have further members that aren't given here. A pair of members is compared in the methods that have both. The methods disagree on it if two put it in opposite orders, each by more than any stated margin, and it's otherwise too close to tell if one is within that margin. Signs are counted likewise. A percentage is null where the mean size is within the margin. Agreement between methods doesn't show that they're right.", "quantities": [{"quantity": "the wurtzite phase's gap, in eV", "methods_and_checks": ["DFT, from structures that the learned potential PET-MAD proposed. Each semilocal functional has its own relaxations, and any other method is a single point on those of r²SCAN+rVV10. A film is a bulk cell, strained from its own composition's stress-free wurtzite phase. The gap counts a defect's level. The nearest checks against measurements follow. The HSE06 gap, against AlScN, AlBN, AlYN and ZnMgO films: 12% off on 13 values (mark 10%); the changes are 39% off; 7 of 8 go the right way. This missed our marks."], "members": [{"member": "Hf", "r²SCAN+rVV10": 2.79, "r²SCAN": 2.8, "PBEsol": 2.45, "LDA": 2.45, "HSE06": 3.61}, {"member": "Zr", "r²SCAN+rVV10": 2.72, "r²SCAN": 2.73, "PBEsol": 2.38, "LDA": 2.39, "HSE06": 3.53}, {"member": "Si", "r²SCAN+rVV10": 3.12, "r²SCAN": 3.14, "PBEsol": 2.7, "LDA": 2.7, "HSE06": 3.94}], "agreement": {"margin": 0.03, "all methods": {"on_each_member's_sign": {"agree": 3, "disagree": 0}, "on_each_pair's_order": {"agree": 3, "disagree": 0}}, "r²SCAN against r²SCAN+rVV10": {"on_each_member's_sign": {"agree": 3, "disagree": 0}, "on_each_pair's_order": {"agree": 3, "disagree": 0}, "mean_difference": 0.0133, "mean_absolute_difference_as_percent_of_the_mean_size": 0.5, "mean_absolute_difference_in_changes_between_members_as_percent_of_their_mean_size": 2.5}, "PBEsol against r²SCAN+rVV10": {"on_each_member's_sign": {"agree": 3, "disagree": 0}, "on_each_pair's_order": {"agree": 3, "disagree": 0}, "mean_difference": -0.367, "mean_absolute_difference_as_percent_of_the_mean_size": 12.7, "mean_absolute_difference_in_changes_between_members_as_percent_of_their_mean_size": 20.0}, "LDA against r²SCAN+rVV10": {"on_each_member's_sign": {"agree": 3, "disagree": 0}, "on_each_pair's_order": {"agree": 3, "disagree": 0}, "mean_difference": -0.363, "mean_absolute_difference_as_percent_of_the_mean_size": 12.6, "mean_absolute_difference_in_changes_between_members_as_percent_of_their_mean_size": 22.5}, "HSE06 against r²SCAN+rVV10": {"on_each_member's_sign": {"agree": 3, "disagree": 0}, "on_each_pair's_order": {"agree": 3, "disagree": 0}, "mean_difference": 0.817, "mean_absolute_difference_as_percent_of_the_mean_size": 28.4, "mean_absolute_difference_in_changes_between_members_as_percent_of_their_mean_size": 2.5}}}, {"quantity": "the barrier to uniform reversal by the layered hexagonal structure, in meV per formula unit", "methods_and_checks": ["DFT, from structures that the learned potential PET-MAD proposed. Each semilocal functional has its own relaxations, and any other method is a single point on those of r²SCAN+rVV10. A film is a bulk cell, strained from its own composition's stress-free wurtzite phase. A barrier is its top over the starting state, so it leaves out the larger climb from any lower structure on the way. Barriers have no measured values. The nearest checks against measurements follow, for r²SCAN+rVV10. The steepest slope of a uniform reversal's energy against its polarisation, in stress-free cells, against alloy films' coercive fields: 4.0 times as large on 9 values (mark 50%). This missed our marks. In clamped AlScN it's 6 times. Films switch by nuclei and moving walls. That slope's relative changes, against those of coercive fields: the changes are 39% off; 12 of 14 go the right way. This met our marks."], "members": [{"member": "Hf", "r²SCAN+rVV10": 320.1, "r²SCAN": 327.1, "PBEsol": 274.4, "LDA": 274.6, "HSE06": 317.8}, {"member": "Zr", "r²SCAN+rVV10": 322.9, "r²SCAN": 329.6, "PBEsol": 276.5, "LDA": 277.4, "HSE06": 317.0}, {"member": "Si", "r²SCAN+rVV10": 419.2, "r²SCAN": 425.0, "PBEsol": 377.3, "LDA": 380.6, "HSE06": 417.3}], "agreement": {"margin": 2.0, "all methods": {"on_each_member's_sign": {"agree": 3, "disagree": 0}, "on_each_pair's_order": {"agree": 2, "disagree": 0, "too_close_to_tell": 1}}, "r²SCAN against r²SCAN+rVV10": {"on_each_member's_sign": {"agree": 3, "disagree": 0}, "on_each_pair's_order": {"agree": 3, "disagree": 0}, "mean_difference": 6.5, "mean_absolute_difference_as_percent_of_the_mean_size": 1.8, "mean_absolute_difference_in_changes_between_members_as_percent_of_their_mean_size": 1.2}, "PBEsol against r²SCAN+rVV10": {"on_each_member's_sign": {"agree": 3, "disagree": 0}, "on_each_pair's_order": {"agree": 3, "disagree": 0}, "mean_difference": -44.7, "mean_absolute_difference_as_percent_of_the_mean_size": 12.6, "mean_absolute_difference_in_changes_between_members_as_percent_of_their_mean_size": 4.5}, "LDA against r²SCAN+rVV10": {"on_each_member's_sign": {"agree": 3, "disagree": 0}, "on_each_pair's_order": {"agree": 3, "disagree": 0}, "mean_difference": -43.2, "mean_absolute_difference_as_percent_of_the_mean_size": 12.2, "mean_absolute_difference_in_changes_between_members_as_percent_of_their_mean_size": 7.0}, "HSE06 against r²SCAN+rVV10": {"on_each_member's_sign": {"agree": 3, "disagree": 0}, "on_each_pair's_order": {"agree": 2, "disagree": 0, "too_close_to_tell": 1}, "mean_difference": -3.37, "mean_absolute_difference_as_percent_of_the_mean_size": 1.0, "mean_absolute_difference_in_changes_between_members_as_percent_of_their_mean_size": 4.0}}}, {"quantity": "the barrier on the lowest free path found, in meV per formula unit", "methods_and_checks": ["DFT, from structures that the learned potential PET-MAD proposed. Each semilocal functional has its own relaxations, and any other method is a single point on those of r²SCAN+rVV10. A film is a bulk cell, strained from its own composition's stress-free wurtzite phase. A barrier is its top over the starting state, so it leaves out the larger climb from any lower structure on the way. On a free path the rows of atoms needn't reverse in step, so its barrier depends on the cell's size. The main method is r²SCAN+rVV10. The other methods have only the saddle that is highest in the main one. Barriers have no measured values. The nearest checks against measurements follow, for r²SCAN+rVV10. The steepest slope of a uniform reversal's energy against its polarisation, in stress-free cells, against alloy films' coercive fields: 4.0 times as large on 9 values (mark 50%). This missed our marks. In clamped AlScN it's 6 times. Films switch by nuclei and moving walls. That slope's relative changes, against those of coercive fields: the changes are 39% off; 12 of 14 go the right way. This met our marks."], "members": [{"member": "Hf", "r²SCAN+rVV10": 70.9, "r²SCAN": 68.3, "PBEsol": 67.5, "LDA": 70.4, "HSE06": 66.8}, {"member": "Zr", "r²SCAN+rVV10": 70.3, "r²SCAN": 67.6, "PBEsol": 67.0, "LDA": 69.9, "HSE06": 66.1}, {"member": "Si", "r²SCAN+rVV10": 73.6, "r²SCAN": 70.3, "PBEsol": 70.5, "LDA": 74.1, "HSE06": 69.4}], "agreement": {"margin": 2.0, "all methods": {"on_each_member's_sign": {"agree": 3, "disagree": 0}, "on_each_pair's_order": {"agree": 1, "disagree": 0, "too_close_to_tell": 2}}, "r²SCAN against r²SCAN+rVV10": {"on_each_member's_sign": {"agree": 3, "disagree": 0}, "on_each_pair's_order": {"agree": 1, "disagree": 0, "too_close_to_tell": 2}, "mean_difference": -2.87, "mean_absolute_difference_as_percent_of_the_mean_size": 4.0, "mean_absolute_difference_in_changes_between_members_as_percent_of_their_mean_size": 21.2}, "PBEsol against r²SCAN+rVV10": {"on_each_member's_sign": {"agree": 3, "disagree": 0}, "on_each_pair's_order": {"agree": 2, "disagree": 0, "too_close_to_tell": 1}, "mean_difference": -3.27, "mean_absolute_difference_as_percent_of_the_mean_size": 4.6, "mean_absolute_difference_in_changes_between_members_as_percent_of_their_mean_size": 9.1}, "LDA against r²SCAN+rVV10": {"on_each_member's_sign": {"agree": 3, "disagree": 0}, "on_each_pair's_order": {"agree": 2, "disagree": 0, "too_close_to_tell": 1}, "mean_difference": -0.133, "mean_absolute_difference_as_percent_of_the_mean_size": 0.7, "mean_absolute_difference_in_changes_between_members_as_percent_of_their_mean_size": 30.3}, "HSE06 against r²SCAN+rVV10": {"on_each_member's_sign": {"agree": 3, "disagree": 0}, "on_each_pair's_order": {"agree": 2, "disagree": 0, "too_close_to_tell": 1}, "mean_difference": -4.17, "mean_absolute_difference_as_percent_of_the_mean_size": 5.8, "mean_absolute_difference_in_changes_between_members_as_percent_of_their_mean_size": 3.0}}}, {"quantity": "the polarisation that reverses by the layered hexagonal structure, in μC/cm²", "methods_and_checks": ["DFT, from structures that the learned potential PET-MAD proposed. Each semilocal functional has its own relaxations, and any other method is a single point on those of r²SCAN+rVV10. A film is a bulk cell, strained from its own composition's stress-free wurtzite phase. The nearest checks against measurements follow, for r²SCAN+rVV10. The polarisation, against the remanent one of AlScN, AlBN, AlYN, AlGdN, GaScN and ZnMgO films: 7% off on 15 values (mark 10%); the changes are 37% off; 6 of 6 go the right way. This met our marks."], "members": [{"member": "Hf", "r²SCAN+rVV10": 115.1, "r²SCAN": 115.6, "PBEsol": 113.7, "LDA": 114.5}, {"member": "Zr", "r²SCAN+rVV10": 114.8, "r²SCAN": 115.3, "PBEsol": 113.5, "LDA": 114.2}, {"member": "Si", "r²SCAN+rVV10": 127.4, "r²SCAN": 127.5, "PBEsol": 126.7, "LDA": 128.3}], "agreement": {"margin": 0.3, "all methods": {"on_each_member's_sign": {"agree": 3, "disagree": 0}, "on_each_pair's_order": {"agree": 2, "disagree": 0, "too_close_to_tell": 1}}, "r²SCAN against r²SCAN+rVV10": {"on_each_member's_sign": {"agree": 3, "disagree": 0}, "on_each_pair's_order": {"agree": 2, "disagree": 0, "too_close_to_tell": 1}, "mean_difference": 0.367, "mean_absolute_difference_as_percent_of_the_mean_size": 0.3, "mean_absolute_difference_in_changes_between_members_as_percent_of_their_mean_size": 3.2}, "PBEsol against r²SCAN+rVV10": {"on_each_member's_sign": {"agree": 3, "disagree": 0}, "on_each_pair's_order": {"agree": 2, "disagree": 0, "too_close_to_tell": 1}, "mean_difference": -1.13, "mean_absolute_difference_as_percent_of_the_mean_size": 1.0, "mean_absolute_difference_in_changes_between_members_as_percent_of_their_mean_size": 5.6}, "LDA against r²SCAN+rVV10": {"on_each_member's_sign": {"agree": 3, "disagree": 0}, "on_each_pair's_order": {"agree": 2, "disagree": 0, "too_close_to_tell": 1}, "mean_difference": -0.1, "mean_absolute_difference_as_percent_of_the_mean_size": 0.6, "mean_absolute_difference_in_changes_between_members_as_percent_of_their_mean_size": 11.9}}}]}